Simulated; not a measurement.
{"material": "amorphous SiO₂/largely crystalline HfO₂ with an oxide layer of 75% B and 25% Hg", "family": "dipole layers between amorphous silica and largely crystalline hafnia", "design": {"dopant": "Hg", "codopant": "B", "share": 75}, "added_cations_1e14_per_cm2": {"B": 5.44, "Hg": 1.81}, "method": "Learned potentials made this structure. NEP89 quenched the two films, and PET-MAD relaxed them, and then, with every mass set to 25 u, melted the middle of the stack at 5000 K, held it at 3200 K for 4.5 ps, cooled it to 1400 K in 9 ps and then to 100 K, and relaxed it. r²SCAN at 500 eV (PAW, Γ point, dipole correction) then relaxed it for up to 12 steps, towards 0.12 eV/Å. Atoms tagged 0 stayed where the potentials put them, and those tagged 2 moved as one body. The undoped stacks' and crystalline oxides' values were calculated beforehand in the DFT code, with the same PAW files. A threshold shift is the vacuum step of a blank, which is the same stack with a layer of HfO₂, less this stack's.", "check_against_measurements": "This method missed its check: for six elements, differences between mean shifts were 0.32 V off, where 0.25 was allowed and predicting no change gives 0.44. That supports a large change's direction, and not its size. The other quantities are unchecked. No measured shift was compared for B. No measured shift was compared for Hg.", "limits": "There is no silicon channel, gate metal or fixed charge, and the layer was put at the interface by hand. The potentials have no explicit long-range electrostatics. PET-MAD's energies favour large dipoles more than r²SCAN's do, so it probably exaggerates differences between layers. The slab's free faces can set its gap. The melt's height is fixed by an assumed volume for each oxide, which the added thickness mostly repeats.", "note": "This is one small glass. Its step scatters from glass to glass by 0.6 to 1.2 V, depending on the layer, so only the mean of many is a prediction. A state's shares are as the DFT code divides it among the atoms, and another division would give other shares.", "zero_of_the_shifts": "The blank only adds HfO₂ to HfO₂, which should shift nothing, yet its vacuum step lies 0.26 ± 0.05 V from that of the stack with no layer, for an unknown cause. So the zero of these shifts is unsure by about that much, and those from the blank were mostly more negative than the measured ones.", "threshold_shift_of_all_cells_V": {"mean": -0.563, "standard_error": 0.1, "cells": 96, "mean_from_the_stack_with_no_layer": -0.303}, "left_out_of_the_mean_because": "the gap was under 0.2 eV", "r2SCAN": {"vacuum_step_hafnia_less_silica_eV": 0.07, "slab_gap_eV": 0.019, "highest_filled_state_shares": {"O": 0.95, "Si": 0.0, "Hf": 0.02, "B": 0.02, "Hg": 0.0}, "lowest_empty_state_shares": {"O": 0.52, "Si": 0.02, "Hf": 0.01, "B": 0.0, "Hg": 0.45}, "threshold_shift_V": -1.846, "largest_force_left_eV_per_angstrom": 0.326, "dopants": {"B": {"effective_coordination_number": 3.09, "oxygen_bond_angstrom": 1.386, "share_of_its_oxygens_on_Si": 0.24, "share_of_its_oxygens_on_Hf": 0.76}, "Hg": {"effective_coordination_number": 4.48, "oxygen_bond_angstrom": 2.388, "share_of_its_oxygens_on_Si": 1.0, "share_of_its_oxygens_on_Hf": 0.33}}, "Si_O_Si_bridges": 40, "oxygens_on_one_Si": 16, "O_O_bonds": 0}, "structure_from_the_learned_potentials": {"cell_angstrom": [10.5, 10.5, 29.0], "elements": "O O Si O Si Si Si O O O O Si O O O O O O O Si O Si O Si O Si Si O O Si O Si O O O O O Si O O Si O Si Si O O Si O O O O Si Si O O O Si O Si O O O O O O O O Si O Si Si O O O O O Hf O O Hf Hf Hf O O Hf O O O O O Hf O O Hf Hf Hf Hf O O O O O Hf O Hf O O O Hf O O O O O O O Hf Hf Hf Hf Hf O Hf Hf O O O O O O Hf O O Hf O O O Hf O O Hf O O O B O O B O O O O O O Hg B B B Hg O O O B", "tags": "1010111001001001011010101001001001000011101110100000010011100111011000101121211111112112222112121211112112212112222211111121211111112111122111111111111111111111111", "positions_angstrom": [[3.481, 1.256, 9.946], [4.858, 1.587, 7.594], [5.041, 6.907, 9.551], [4.294, 5.002, 6.672], [9.925, 1.491, 10.819], [2.537, 1.544, 11.325], [4.827, 5.355, 14.563], [9.667, 4.363, 6.076], [8.791, 8.791, 8.22], [2.641, 0.275, 12.316], [9.619, 6.216, 7.74], [8.195, 3.984, 6.697], [4.007, 6.24, 10.628], [8.882, 0.385, 5.125], [7.023, 5.058, 6.341], [9.273, 2.927, 10.578], [2.601, 3.229, 5.86], [3.133, 2.914, 11.937], [6.651, 3.159, 10.24], [2.325, 1.642, 5.961], [10.265, 6.743, 14.23], [7.65, 1.052, 5.971], [3.83, 4.599, 15.519], [9.894, 7.629, 8.476], [3.661, 0.844, 15.325], [5.708, 5.776, 6.929], [1.197, 8.036, 6.2], [10.341, 5.46, 11.912], [0.794, 8.129, 7.798], [0.125, 5.529, 6.646], [6.098, 7.788, 10.472], [8.999, 10.402, 8.225], [2.305, 1.253, 7.564], [4.273, 5.579, 13.036], [0.942, 1.291, 5.218], [7.701, 0.554, 7.523], [5.988, 5.991, 8.516], [3.509, 1.893, 8.471], [7.92, 9.409, 11.725], [8.197, 6.957, 12.055], [3.54, 6.715, 12.148], [0.524, 9.231, 5.348], [7.034, 8.055, 11.832], [7.082, 1.578, 16.641], [2.624, 8.38, 15.275], [8.339, 3.732, 8.294], [0.69, 5.896, 13.221], [3.242, 3.494, 8.48], [4.696, 9.592, 7.037], [5.389, 7.23, 6.267], [7.774, 2.646, 5.918], [4.857, 0.524, 6.336], [4.173, 8.086, 6.944], [8.291, 5.29, 10.233], [3.883, 7.493, 8.438], [3.593, 0.827, 5.352], [8.077, 3.746, 9.88], [1.03, 1.656, 10.73], [9.246, 6.252, 11.067], [1.544, 5.079, 7.306], [6.196, 0.616, 5.437], [0.235, 9.094, 12.357], [1.911, 6.849, 12.552], [9.976, 7.315, 10.05], [0.556, 6.672, 5.579], [9.352, 0.462, 9.68], [3.763, 8.294, 12.348], [10.387, 0.167, 5.705], [2.803, 8.039, 6.084], [2.924, 4.26, 7.075], [9.282, 9.824, 12.616], [10.269, 0.291, 7.315], [4.986, 2.798, 20.609], [8.508, 0.861, 21.034], [6.06, 4.541, 22.051], [5.718, 1.694, 17.545], [1.786, 6.287, 23.028], [0.118, 3.956, 16.088], [3.193, 0.95, 19.213], [1.625, 6.379, 19.21], [1.977, 3.745, 15.515], [3.965, 0.893, 17.276], [4.793, 9.487, 17.277], [8.482, 8.039, 21.096], [9.471, 1.038, 22.806], [9.952, 9.95, 18.683], [2.462, 2.512, 17.269], [6.059, 1.04, 22.059], [8.257, 2.788, 23.153], [3.115, 8.039, 22.99], [6.948, 6.293, 21.433], [8.937, 9.544, 14.144], [1.91, 2.147, 14.414], [1.786, 9.784, 23.032], [4.032, 8.047, 21.116], [6.949, 2.789, 21.434], [1.786, 2.754, 19.146], [8.255, 6.283, 23.148], [7.433, 6.564, 19.344], [10.089, 6.083, 19.037], [0.372, 8.761, 16.129], [0.687, 8.128, 19.83], [9.472, 4.539, 22.793], [8.567, 7.946, 17.297], [6.758, 8.956, 17.417], [3.111, 1.036, 22.979], [0.034, 2.78, 22.09], [8.688, 4.978, 16.924], [6.949, 9.79, 21.436], [8.455, 4.721, 21.054], [2.525, 6.374, 21.175], [8.254, 9.784, 23.159], [0.033, 6.286, 22.092], [0.033, 9.784, 22.101], [6.058, 8.04, 22.06], [0.746, 4.534, 23.866], [4.016, 4.534, 21.128], [4.063, 1.035, 21.157], [3.643, 7.77, 17.043], [8.551, 4.59, 18.858], [9.263, 8.042, 15.35], [8.573, 4.033, 14.798], [9.471, 8.039, 22.802], [9.227, 8.064, 19.18], [3.113, 4.54, 22.978], [2.228, 9.744, 17.229], [7.764, 2.778, 19.635], [2.518, 9.779, 21.147], [5.603, 7.068, 17.812], [10.299, 3.261, 18.961], [2.078, 9.075, 13.187], [5.0, 9.794, 20.634], [0.745, 1.039, 23.875], [9.284, 1.404, 19.137], [4.982, 6.278, 20.605], [2.241, 6.401, 17.344], [1.545, 10.373, 14.832], [1.785, 2.786, 23.026], [0.744, 8.033, 23.873], [7.357, 9.447, 19.29], [1.519, 9.843, 19.229], [2.551, 2.729, 21.168], [9.482, 0.892, 12.243], [7.186, 0.003, 16.292], [1.638, 9.301, 15.92], [0.748, 1.131, 19.809], [6.158, 7.886, 13.188], [6.111, 7.647, 14.534], [6.425, 4.779, 18.366], [1.488, 4.727, 13.883], [2.656, 4.574, 19.45], [6.311, 4.698, 14.414], [4.994, 6.941, 15.082], [6.796, 2.579, 15.379], [4.97, 3.274, 11.261], [2.413, 0.987, 14.828], [9.328, 4.305, 15.94], [6.363, 6.099, 18.452], [2.134, 9.178, 9.883], [8.488, 1.908, 17.363], [3.144, 8.032, 19.136], [7.057, 7.982, 15.405], [7.23, 3.774, 14.897]]}, "structure_after_r2SCAN": {"cell_angstrom": [10.5, 10.5, 29.0], "elements": "O O Si O Si Si Si O O O O Si O O O O O O O Si O Si O Si O Si Si O O Si O Si O O O O O Si O O Si O Si Si O O Si O O O O Si Si O O O Si O Si O O O O O O O O Si O Si Si O O O O O Hf O O Hf Hf Hf O O Hf O O O O O Hf O O Hf Hf Hf Hf O O O O O Hf O Hf O O O Hf O O O O O O O Hf Hf Hf Hf Hf O Hf Hf O O O O O O Hf O O Hf O O O Hf O O Hf O O O B O O B O O O O O O Hg B B B Hg O O O B", "tags": "1010111001001001011010101001001001000011101110100000010011100111011000101121211111112112222112121211112112212112222211111121211111112111122111111111111111111111111", "positions_angstrom": [[3.395, 1.257, 9.947], [4.858, 1.587, 7.594], [5.051, 6.907, 9.518], [4.294, 5.002, 6.672], [9.849, 1.524, 10.85], [2.462, 1.573, 11.327], [4.856, 5.481, 14.478], [9.667, 4.363, 6.076], [8.791, 8.791, 8.22], [2.497, 0.225, 12.213], [9.619, 6.216, 7.74], [8.195, 3.984, 6.697], [4.004, 6.218, 10.552], [8.882, 0.385, 5.125], [7.023, 5.058, 6.341], [9.06, 2.895, 10.654], [2.601, 3.229, 5.86], [3.144, 2.849, 12.036], [6.485, 3.336, 10.093], [2.325, 1.642, 5.961], [10.453, 6.784, 14.095], [7.65, 1.052, 5.971], [3.9, 4.556, 15.321], [9.894, 7.629, 8.476], [3.316, 1.165, 15.105], [5.708, 5.776, 6.929], [1.197, 8.036, 6.2], [10.323, 5.426, 11.823], [0.794, 8.129, 7.798], [0.125, 5.529, 6.646], [6.085, 7.802, 10.433], [8.999, 10.402, 8.225], [2.305, 1.253, 7.564], [4.288, 5.699, 12.962], [0.942, 1.291, 5.218], [7.701, 0.554, 7.523], [5.988, 5.991, 8.516], [3.509, 1.893, 8.471], [7.912, 9.409, 11.648], [8.17, 6.959, 12.037], [3.554, 6.768, 12.028], [0.524, 9.231, 5.348], [7.014, 8.067, 11.791], [7.09, 1.9, 16.368], [2.612, 8.524, 15.14], [8.339, 3.732, 8.294], [0.764, 5.894, 13.055], [3.242, 3.494, 8.48], [4.696, 9.592, 7.037], [5.389, 7.23, 6.267], [7.774, 2.646, 5.918], [4.857, 0.524, 6.336], [4.173, 8.086, 6.944], [8.26, 5.326, 10.182], [3.883, 7.493, 8.438], [3.593, 0.827, 5.352], [7.982, 3.785, 9.856], [0.95, 1.79, 10.754], [9.212, 6.254, 11.043], [1.544, 5.079, 7.306], [6.196, 0.616, 5.437], [0.241, 9.071, 12.127], [1.914, 6.892, 12.335], [9.981, 7.329, 10.049], [0.556, 6.672, 5.579], [9.386, 0.469, 9.676], [3.729, 8.368, 12.195], [10.387, 0.167, 5.705], [2.803, 8.039, 6.084], [2.924, 4.26, 7.075], [9.276, 9.76, 12.54], [10.269, 0.291, 7.315], [5.006, 3.157, 20.373], [8.495, 1.27, 20.809], [6.063, 4.9, 21.841], [5.658, 1.99, 17.161], [1.788, 6.646, 22.818], [0.244, 4.257, 15.878], [3.202, 1.266, 18.98], [1.68, 6.74, 19.037], [2.028, 3.717, 15.238], [3.887, 1.159, 17.026], [4.797, 9.81, 16.937], [8.459, 8.405, 20.884], [9.473, 1.397, 22.596], [9.96, 10.341, 18.485], [2.403, 2.762, 17.082], [6.062, 1.399, 21.848], [8.259, 3.147, 22.942], [3.118, 8.398, 22.779], [6.951, 6.652, 21.223], [9.078, 9.274, 14.033], [1.356, 2.147, 14.214], [1.788, 10.143, 22.821], [4.062, 8.398, 20.936], [6.952, 3.148, 21.223], [1.797, 3.103, 18.964], [8.257, 6.642, 22.938], [7.42, 6.795, 19.161], [10.127, 6.467, 18.856], [0.382, 8.681, 16.145], [0.722, 8.503, 19.643], [9.475, 4.898, 22.583], [8.493, 8.287, 17.231], [6.77, 9.365, 17.211], [3.114, 1.395, 22.769], [0.037, 3.14, 21.88], [9.143, 5.823, 16.498], [6.952, 10.149, 21.226], [8.511, 5.095, 20.795], [2.553, 6.722, 20.975], [8.257, 10.143, 22.949], [0.036, 6.645, 21.882], [0.036, 10.143, 21.891], [6.061, 8.399, 21.85], [0.748, 4.893, 23.656], [4.024, 4.886, 20.943], [4.08, 1.388, 20.965], [3.722, 8.018, 16.926], [8.686, 4.994, 18.61], [9.303, 7.826, 15.418], [8.649, 4.366, 14.708], [9.474, 8.398, 22.592], [9.268, 8.484, 19.03], [3.116, 4.899, 22.768], [2.174, 9.99, 17.047], [7.772, 3.232, 19.401], [2.539, 10.146, 20.938], [5.648, 7.427, 17.652], [10.316, 3.642, 18.687], [2.044, 9.014, 13.178], [5.014, 10.147, 20.424], [0.748, 1.398, 23.665], [9.273, 1.786, 18.931], [4.997, 6.618, 20.392], [2.344, 6.656, 17.191], [1.318, 10.359, 14.701], [1.787, 3.144, 22.816], [0.747, 8.392, 23.663], [7.36, 9.861, 19.08], [1.526, 10.226, 19.062], [2.576, 3.068, 20.958], [9.466, 0.848, 12.256], [7.287, 0.335, 16.028], [1.55, 9.385, 15.845], [0.726, 1.518, 19.629], [6.101, 7.957, 13.115], [6.094, 7.754, 14.471], [6.828, 5.253, 17.576], [1.661, 4.748, 13.608], [2.66, 4.912, 19.257], [6.406, 5.019, 14.272], [4.966, 7.062, 15.029], [6.878, 2.832, 15.04], [4.927, 3.262, 11.272], [2.026, 1.076, 14.658], [9.531, 4.792, 15.673], [6.539, 6.463, 18.07], [1.7, 9.224, 10.129], [8.437, 2.33, 17.156], [3.192, 8.359, 18.947], [7.054, 8.141, 15.3], [7.306, 4.075, 14.717]]}, "run_times": ["melt and quench of 2 cells with the learned potential PET-MAD, 64 runs (163 atoms): 2,008 to 6,392 s each on 4 vCPUs (AMD EPYC, Intel Xeon).", "r²SCAN relaxation, 120 runs (163 atoms): 135 to 1,587 s each on 16 vCPUs (AMD EPYC, Intel Xeon).", "HSE06 single point, 3 runs (163 atoms): 745 to 1,022 s each on 16 vCPUs (Intel Xeon)."]}